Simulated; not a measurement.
{"formula": "Bi10Mo3O24", "space_group": "C2", "property": "point defect", "of": {"defect": "Pb on Bi's site", "site": ["Bi", "4c", 0.2397, 0.4764, 0.8126]}, "method": {"name": "HSE06 supercell at one k-point, with the atoms held where r²SCAN left them after a search in PBEsol, and corrected for its size", "program": "VASP 6.6.1, with our DFT code for the band gap and the permittivities, and pydefect 0.10.1 for the correction", "known_error": "Only two deep acceptors' levels were checked, which were 0.06 and 0.13 eV deeper than measured."}, "notes": ["Charges from +1 to −1 were calculated, in a supercell of 74 atoms whose images lie 10.4 Å apart. There, at one mean-value k-point, away from Γ, VASP relaxed eleven defect structures with PBEsol, and then, with r²SCAN, the best at each charge that the defect held. A relaxation stops, often at its first step in the second functional, once it is predicted to gain under 4 meV more in the first or 8 meV in the second, and that gain is counted. One that runs out of steps may have up to 50 meV left. The size correction (after Kumagai and Oba) uses a static permittivity of 24 to 39 by axis. Of three sites it is on the one that is lowest at a charge of −1, by 0.24 and 0.32 eV in PBEsol. Its other charges were started only there, and on another site its levels may differ. Of the five sites that Bi has, only three were calculated.", "Spin–orbit coupling is left out, and could move a level in the 6p shell of Pb by half an eV or more, though hardly one in its 6s shell.", "Only the nearest neighbours are listed, so longer bonds may be left out.", "In such a compound of Bi and Mo, HSE06's gap may be too wide as well as too narrow, and the levels' depths err with it.", "The remaining notes are on the crystal's structure and ground state.", "With spin–orbit coupling a gap in r²SCAN is usually too narrow, so it needn't be nearer the real one than the gap without."], "caution": "Some of these results are doubtful; see the notes after them.", "structure": {"cell": {"a": 23.734, "b": 5.658, "c": 8.729, "beta": 95.89}, "sites": [["Bi", "4c", 0.0367, 0.0003, 0.324], ["Bi", "4c", 0.0759, 0.5, 0.5907], ["Bi", "4c", 0.1483, 0.4789, 0.2475], ["Bi", "4c", 0.1929, 0.9182, 0.5458], ["Bi", "4c", 0.2397, 0.4764, 0.8126], ["Mo", "2a", 0, 0.5169, 0], ["Mo", "4c", 0.1265, 0.9575, 0.9251], ["O", "2b", 0, 0.2047, 0.5], ["O", "2b", 0, 0.7186, 0.5], ["O", "4c", 0.0102, 0.3472, 0.8353], ["O", "4c", 0.06, 0.6987, 0.0512], ["O", "4c", 0.0757, 0.892, 0.7666], ["O", "4c", 0.1029, 0.2669, 0.405], ["O", "4c", 0.1086, 0.1364, 0.0813], ["O", "4c", 0.1084, 0.7557, 0.4247], ["O", "4c", 0.171, 0.7153, 0.9892], ["O", "4c", 0.1757, 0.1386, 0.8372], ["O", "4c", 0.1757, 0.5725, 0.6438], ["O", "4c", 0.222, 0.7493, 0.3478], ["O", "4c", 0.2231, 0.2642, 0.313]], "relaxed_in": "r²SCAN", "starting_structure": "a calculated one from the Materials Project"}, "values": {"host_band_gap_eV": 3.82, "stable_charges": null, "transition_levels": [{"charges": "+1/-1", "above_valence_band_eV": null, "below_conduction_band_eV": null}]}, "ground_state": {"method": "r²SCAN", "program": "our DFT code", "energy_above_hull_meV_per_atom": 0, "magnetic_order": "none"}, "notes_on_the_results": {"notes": ["VASP then ran HSE06 on two of the defect's structures and on the perfect cell, with the atoms held. Those are the states that were stable in r²SCAN or might become so, and the hybrid hasn't tested any other charge. The valence-band top is the perfect cell's highest level, moved by r²SCAN's step from its k-point to the true top, and the gap of 3.8 eV is HSE06's by our DFT code. These values leave out spin–orbit coupling, which narrows the ground state's gap by 0.12 eV.", "The study in r²SCAN has these doubts. At a charge of +1, but for the move of the valence-band top to HSE06's, holes are bound hardly more deeply than in the perfect crystal, if at all, and may lie on the host. So that charge isn't counted. Whether a charge more positive than 0 is stable isn't known, since that turns on an energy that this method can't give. The hybrid ran only on its structures, so a level beside a charge of +1 isn't settled here either.", "As the Fermi level rises through the gap, the defect's charge seems to go from +1 to −1. (+1/−1) isn't settled: at a charge of 0, the search for a trapped hole found only one that has at most a quarter of its orbital on any one atom, and whose depth this method can't give. Such a carrier can still be a small polaron that one atom shares with its neighbours. By r²SCAN or r²SCAN+rVV10, with the self-interaction taken out, most that we examined had over two thirds of their orbital on seven atoms. Whatever that state's energy, the charges +1 and −1 cross 0.92 eV above the valence-band top and 2.89 eV below the conduction-band bottom, so the acceptor level is at least that deep. The charge of +1 may not be stable at all, since the state at a charge of 0 may lie lower.", "Counting from the valence-band top, the study from r²SCAN's energies, in the same gap, has (+1/−1) unsettled at 0.96 eV. Not all of that study's levels are settled.", "At a charge of −1, it has 4 O at 2.20 to 2.54 Å, where Bi had 4 O at 2.08 to 2.46 Å. At a charge of +1, it has 6 O at 2.10 to 2.31 Å, where Bi had 4 O at 2.08 to 2.46 Å, and one O atom has moved 0.7 Å towards the defect's site.", "The remaining notes are on the crystal's structure and ground state.", "The ground state's band edges weren't searched for again with spin–orbit coupling, so its gap with that may be too wide.", "Without spin–orbit coupling, a wide gap in r²SCAN of an oxide of Bi is typically within about 10% of the measured edge of absorption."]}, "run_times": {"this_property": ["Our DFT code, r²SCAN single point (37 atoms, 25 k-points): 18 s on 16 vCPUs (AMD EPYC).", "Our DFT code, HSE06 single point with band energies (37 atoms, 15 k-points, bands at 4 k-points): 6.4 min on 16 vCPUs (AMD EPYC).", "Our DFT code, r²SCAN single point with band energies (37 atoms, 36 k-points, bands at 4 k-points): 24 s on 16 vCPUs (AMD EPYC).", "Our DFT code, r²SCAN DFPT Γ-point phonons, permittivity and Born charges with their ground state (37 atoms, 25 k-points, further k-points of its own for the field's response): 4.8 min on 16 vCPUs (AMD EPYC).", "Our DFT code, r²SCAN DFPT Γ-point phonons with their ground state (37 atoms, 80 k-points): 26 min on 16 vCPUs (AMD EPYC).", "pydefect, finite-size charge corrections, 20 runs: 2 to 3 s each on 4 vCPUs (AMD EPYC), summing to 43 s.", "Its runs, timed or not, include those on the perfect crystal, and the semilocal search for the defect's structures."]}}